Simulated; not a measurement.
{"formula": "Mn2RhGa", "space_group": "F-43m", "property": "plasma frequency and Fermi velocity", "method": {"name": "r²SCAN", "program": "The DFT code and BoltzTraP2 26.3.1", "known_error": "In our tests on 28 metals, its plasma frequencies missed the measured ones by 13% in the median and were mostly too high, most of all in the magnets Fe and FeSn, at 1.7 and 2.6 times the measured."}, "notes": ["BoltzTraP2 interpolated the bands from 120 irreducible k-points. The sums over the Fermi surface are at 300 K, without spin–orbit coupling. The plasma frequency is Drude's, unscreened. All electrons are taken to have one mean free path λ, which isn't calculated. Correlations that make electrons heavier are left out.", "These are the figures of the magnetic order that is given, and can change much with that order.", "The remaining notes are on the crystal's structure and ground state.", "r²SCAN can give a metal moments that are too large, or that the real one lacks, and can choose the wrong order.", "r²SCAN's large moments on Mn made several metals' volumes over 5% too large in our tests."], "values": {"plasma_frequency_eV": 5.06, "rms_fermi_velocity_1e5_m_per_s": 5.02, "resistivity_times_mean_free_path_1e-16_ohm_m2": 9.83, "spin_polarisation_of_current_percent": -7}, "structure": {"cell": {"a": 6.059}, "sites": [["Mn", "4a", 0, 0, 0], ["Mn", "4c", 0.25, 0.25, 0.25], ["Rh", "4b", 0.5, 0.5, 0.5], ["Ga", "4d", 0.75, 0.75, 0.75]], "relaxed_in": "r²SCAN", "starting_structure": "a calculated one from the Alexandria database"}, "ground_state": {"method": "r²SCAN", "program": "dft", "energy_above_hull_meV_per_atom": 4, "magnetic_order": "ferrimagnetic"}, "notes_on_the_results": {"notes": ["The mean plasma frequency is 3.46 eV for the majority spin and 3.69 eV for the minority spin, which add in squares. In these sums the two spins have 0.26 and 0.28 states per eV and atom, with root-mean-square velocities of 4.94 and 5.08 × 10⁵ m/s. With one relaxation time, the current's spin polarisation is 7%, in favour of the minority spin."]}, "run_times": {"this_property": ["r²SCAN single point with band energies, 3 runs (4 atoms, 16×16×16 k-mesh, spin-polarised): from 22 s (bands at 56 k-points) to 33 s (bands at 320 k-points) on 4 vCPUs (AMD EPYC), summing to 78 s.", "BoltzTraP2, band interpolation and Boltzmann transport, 2 runs (4 atoms, 6 bands): 7 s (56 irreducible k-points) and 8 s (120 irreducible k-points) on 4 vCPUs (Intel Xeon).", "Together these used 6.2 vCPU-minutes."]}}